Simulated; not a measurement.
{"formula": "K4Pb9", "space_group": "P2_1/m", "property": "electric field gradients and quadrupole couplings", "method": {"name": "r²SCAN", "program": "dft", "known_error": "In our tests on 74 crystals, 83 quadrupole couplings of various elements lay typically 10% from the measured ones, and within 25% four times in five, though small ones can be far off."}, "notes": ["The gradients are for atoms at rest. Vzz is the tensor's principal value of largest size. A coupling is the size of eQVzz/h, for the isotope's tabulated quadrupole moment Q (Stone, IAEA, INDC(NDS)-0833, 2021). A site's number counts its element's sites in the structure's order.", "Spin–orbit coupling is left out, which can move the gradients at and beside Pb. In our tests it moved some heavy elements' by next to nothing, and Bi's in Bi₂Se₃ by over half.", "The remaining notes are on the crystal's structure and ground state.", "Without spin–orbit coupling, the gap in r²SCAN of a compound of Pb, Bi or Po can be far wider than the real one, as it is in PbTe and Bi₂Te₃."], "caution": "Some of these results are doubtful; see the notes after them.", "values": {"sites": {"K1": {"Vzz_1e21_V_per_m2": 1.47, "asymmetry": 0.89, "Vzz_axis": "along b", "isotope": "39K", "quadrupole_coupling_size_MHz": 2.15, "highest_NQR_line_MHz": 1.21}, "K2": {"Vzz_1e21_V_per_m2": -1.63, "asymmetry": 0.44, "Vzz_axis": "at 48° to its shortest bond (to Pb)", "isotope": "39K", "quadrupole_coupling_size_MHz": 2.38, "highest_NQR_line_MHz": 1.23}, "K3": {"Vzz_1e21_V_per_m2": -1.27, "asymmetry": 0.73, "Vzz_axis": "towards a neighbouring Pb", "isotope": "39K", "quadrupole_coupling_size_MHz": 1.85, "highest_NQR_line_MHz": 1.01}, "K4": {"Vzz_1e21_V_per_m2": -1.23, "asymmetry": 0.84, "Vzz_axis": "at 14° to its shortest bond (to Pb)", "isotope": "39K", "quadrupole_coupling_size_MHz": 1.8, "highest_NQR_line_MHz": 0.999}, "K5": {"Vzz_1e21_V_per_m2": 0.98, "asymmetry": 0.25, "Vzz_axis": "at 85° to its shortest bond (to Pb)", "isotope": "39K", "quadrupole_coupling_size_MHz": 1.43, "highest_NQR_line_MHz": 0.721}, "Pb1": {"Vzz_1e21_V_per_m2": 6.77, "asymmetry": 0.87}, "Pb2": {"Vzz_1e21_V_per_m2": 22.3, "asymmetry": 0.78}, "Pb3": {"Vzz_1e21_V_per_m2": -16.7, "asymmetry": 0.04}, "Pb4": {"Vzz_1e21_V_per_m2": -19.5, "asymmetry": 0.12}, "Pb5": {"Vzz_1e21_V_per_m2": 17.9, "asymmetry": 0.41}, "Pb6": {"Vzz_1e21_V_per_m2": -22.2, "asymmetry": 1.0}, "Pb7": {"Vzz_1e21_V_per_m2": 19.2, "asymmetry": 0.68}, "Pb8": {"Vzz_1e21_V_per_m2": -8.42, "asymmetry": 0.75}, "Pb9": {"Vzz_1e21_V_per_m2": 10.8, "asymmetry": 0.73}, "Pb10": {"Vzz_1e21_V_per_m2": -14.3, "asymmetry": 0.34}, "Pb11": {"Vzz_1e21_V_per_m2": -21.4, "asymmetry": 0.76}, "Pb12": {"Vzz_1e21_V_per_m2": 17.2, "asymmetry": 0.93}}}, "structure": {"cell": {"a": 9.656, "b": 13.516, "c": 16.13, "beta": 102.88}, "sites": [["K", "2e", 0.1299, 0.25, 0.205], ["K", "2e", 0.2651, 0.25, 0.5672], ["K", "4f", 0.0516, -0.0023, 0.365], ["K", "4f", 0.3197, 0.5986, 0.9058], ["K", "4f", 0.3763, 0.5705, 0.2144], ["Pb", "2e", 0.4531, 0.25, 0.9262], ["Pb", "2e", 0.5169, 0.25, 0.2459], ["Pb", "2e", 0.8429, 0.25, 0.3136], ["Pb", "2e", 0.8704, 0.25, 0.5093], ["Pb", "2e", 0.944, 0.25, 0.7569], ["Pb", "2e", 0.9502, 0.25, 0.975], ["Pb", "4f", 0.0082, 0.0615, 0.8785], ["Pb", "4f", 0.2426, 0.1349, 0.7833], ["Pb", "4f", 0.258, 0.1338, 0.0259], ["Pb", "4f", 0.3034, 0.5668, 0.6212], ["Pb", "4f", 0.3873, 0.1312, 0.3788], ["Pb", "4f", 0.3878, 0.633, 0.4498]], "relaxed_in": "r²SCAN", "starting_structure": "a measured one from the Crystallography Open Database"}, "ground_state": {"method": "r²SCAN", "program": "dft", "energy_above_hull_meV_per_atom": 0, "magnetic_order": "none"}, "notes_on_the_results": {"notes": ["We haven't compared a gradient at Pb1, Pb2, Pb3, Pb4, Pb5, Pb6, Pb7, Pb8, Pb9, Pb10, Pb11 and Pb12 with measurement, so the known error doesn't cover it.", "Where the asymmetry is near 1, Vzz's sign and axis say little.", "The remaining notes are on the crystal's structure and ground state.", "The ground state's band edges weren't searched for again with spin–orbit coupling, so its gap with that may be too wide."]}, "run_times": {"this_property": ["r²SCAN single point with electric field gradients (52 atoms, 24 k-points): 83 s on 16 vCPUs (Intel Xeon)."]}}